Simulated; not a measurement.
{"formula": "La2Ga3Ge", "space_group": "P-6m2", "property": "relaxed structure and formation energy", "method": {"name": "r²SCAN", "program": "dft", "known_error": "On alloys and other crystals with few anions or none in our tests, it missed measured formation enthalpies by 0.05 eV per atom and volumes by 1.5% on average. Its competing phases and elements may have used any of our builds. Put on one zero, their energies agreed within 0.13 meV per atom in nine of ten, but about one magnetic run in fifty ended in another state."}, "notes": ["A learned potential took the relaxation's first steps, and DFT finished it. No distortion of lower symmetry was looked for, except any that an order of spins or orbitals brings, so the crystal may be unstable against one.", "The hull is built from a list of measured and predicted phases of these elements, in the same method. Most of those were relaxed by a learned potential and then loosely by DFT, which in a few left the potential's cell as it was.", "The states at the Fermi level are averaged over about 0.1 eV.", "A label such as Ga1 counts that element's sites, in the structure's order.", "The formation energy is relative to double hcp La, α-Ga and diamond Ge."], "structure": {"cell": {"a": 4.273, "c": 8.933}, "sites": [["La", "2g", 0, 0, 0.2494], ["Ga", "1c", "1/3", "2/3", 0], ["Ga", "1d", "1/3", "2/3", 0.5], ["Ga", "1e", "2/3", "1/3", 0], ["Ge", "1f", "2/3", "1/3", 0.5]], "relaxed_in": "r²SCAN", "before_relaxation": {"source": "a calculated one, made by putting other elements into a structure from the Materials Project or the Crystallography Open Database and relaxing it with the learned potential PET-OMat", "space_group": "P-6m2", "cell": {"a": 4.331, "c": 8.791}, "sites": [["La", "2g", 0, 0, 0.2513], ["Ga", "1c", "1/3", "2/3", 0], ["Ga", "1d", "1/3", "2/3", 0.5], ["Ga", "1e", "2/3", "1/3", 0], ["Ge", "1f", "2/3", "1/3", 0.5]]}}, "values": {"formation_energy_eV_per_atom": -0.836, "energy_above_hull_meV_per_atom": 15, "cohesive_energy_eV_per_atom": 4.21, "band_gap_eV": 0.0, "states_at_fermi_level_per_eV_per_atom": 0.41, "unenhanced_sommerfeld_coefficient_mJ_per_K2_per_mol_of_atoms": 0.97, "density_g_per_cm3": 6.58, "volume_Å3_per_atom": 23.55, "magnetic_order": "none", "dimensions_of_bonding": 3, "is_polar": false, "nearest_neighbours_Å": {"Ga–Ga": 2.47, "Ga–Ge": 2.47, "La–Ga": 3.32}, "neighbours": {"La": "9 Ga (6 at 3.32 and 3 at 3.33 Å) and 3 Ge at 3.33 Å", "Ga1": "3 Ga at 2.47 Å and 6 La at 3.32 Å", "Ga2": "3 Ge at 2.47 Å and 6 La at 3.33 Å", "Ga3": "3 Ga at 2.47 Å and 6 La at 3.32 Å", "Ge": "3 Ga at 2.47 Å and 6 La at 3.33 Å"}, "lowest_mixture_of_other_formulas": [{"formula": "La3Ga4Ge2", "space_group": "C2/m", "share_of_atoms": 0.75, "formation_energy_eV_per_atom": -0.855, "structure_is_from": "Alexandria"}, {"formula": "LaGa2", "space_group": "P6/mmm", "share_of_atoms": 0.25, "formation_energy_eV_per_atom": -0.819, "structure_is_from": "the Materials Project"}], "energy_above_that_mixture_meV_per_atom": 11}, "notes_on_the_results": {"notes": ["The crystal lies 15 meV per atom above another structure of this formula, one from Alexandria in space group Pmm2. That structure has a formation energy of −0.850 eV per atom and 23.6 Å³ per atom, and is listed with 6 atoms in its primitive cell. On its own mesh of k-points, that structure's gap is zero in r²SCAN.", "No lower state came from starting with parallel or opposed spins."]}, "run_times": {"relaxation_and_ground_state": ["The learned potential PET-MAD, first guess at the structure, which DFT may not use (6 atoms): 22 s on 4 vCPUs (AMD EPYC).", "r²SCAN single point, 11 runs: from 7 s (6 atoms, 256 k-points, light settings) to 27 s (12 atoms, 128 k-points, spin-polarised, light settings) on 4 vCPUs (AMD EPYC), summing to 2.9 min.", "r²SCAN relaxation (6 atoms, 405 k-points, 5 steps): 15 s on 4 vCPUs (AMD EPYC).", "r²SCAN single point with band energies (6 atoms, 405 k-points, bands at 147 k-points): 17 s on 4 vCPUs (AMD EPYC).", "Together these used 15 vCPU-minutes."]}}